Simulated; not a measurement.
{"formula": "C9H11N3S2", "space_group": "P-1", "property": "relaxed structure and formation energy", "method": {"name": "r²SCAN+rVV10", "program": "dft", "known_error": "On molecular and organic crystals with hydrogen in our tests, none with a Hubbard U, it put 14 formation energies 0.1 eV per atom below their measured enthalpies, and made volumes 5% too small, on average. Its competing phases and elements may have used any of our builds. Put on one zero, their energies agreed within 0.13 meV per atom in nine of ten, but about one magnetic run in fifty ended in another state."}, "notes": ["DFT took every step of the relaxation. No distortion of lower symmetry was looked for, except any that an order of spins or orbitals brings, so the crystal may be unstable against one.", "The hull is built from a list of measured and predicted phases of these elements, in the same method. Most of those were relaxed by a learned potential and then loosely by DFT, which in a few left the potential's cell as it was.", "The formation energy leaves out zero-point energy, which matters with so much hydrogen, and in our tests those of compounds rich in N–H bonds lay 0.06 to 0.19 eV per atom below their measured enthalpies.", "The cohesive energy is relative to free atoms, and not to free molecules.", "An organic compound can lie far above the hull and still keep, since its bonds change only over high barriers.", "The groups are judged by their atoms' distances, and leave out bonds to metals.", "A label such as C1 counts that element's sites, in the structure's order.", "The formation energy is relative to graphite, H₂ molecules, N₂ molecules and orthorhombic S₈.", "Our list of phases has no other structure of this formula, so none was compared.", "In a crystal of molecules, the gap in r²SCAN+rVV10 was typically 35 to 45% narrower than by G₀W₀ in our tests."], "caution": "Some of these results are doubtful; see the notes after them.", "structure": {"cell": {"a": 6.291, "b": 7.264, "c": 12.064, "alpha": 72.61, "beta": 73.39, "gamma": 79.44}, "sites": [["C", "2i", 0.0365, 0.1901, 0.2139], ["C", "2i", 0.0252, 0.7496, 0.0097], ["C", "2i", 0.0627, 0.7042, 0.131], ["C", "2i", 0.1885, 0.185, 0.0094], ["C", "2i", 0.1704, 0.7492, 0.8125], ["C", "2i", 0.2198, 0.1563, 0.1224], ["C", "2i", 0.2871, 0.6209, 0.1517], ["C", "2i", 0.2734, 0.8338, 0.4882], ["C", "2i", 0.2828, 0.2796, 0.5868], ["H", "2i", 0.0387, 0.6074, 0.3573], ["H", "2i", 0.0545, 0.1734, 0.3032], ["H", "2i", 0.1214, 0.8896, 0.4573], ["H", "2i", 0.2848, 0.4683, 0.202], ["H", "2i", 0.2608, 0.6845, 0.542], ["H", "2i", 0.3254, 0.162, 0.9351], ["H", "2i", 0.3174, 0.7219, 0.7433], ["H", "2i", 0.3852, 0.113, 0.1384], ["H", "2i", 0.3384, 0.6967, 0.2041], ["H", "2i", 0.3005, 0.9244, 0.5392], ["H", "2i", 0.4098, 0.6269, 0.0668], ["N", "2i", 0.0966, 0.311, 0.6717], ["N", "2i", 0.1116, 0.2633, 0.7867], ["N", "2i", 0.2022, 0.7188, 0.9216], ["S", "2i", 0.2907, 0.3488, 0.4412], ["S", "2i", 0.4913, 0.8413, 0.3539]], "relaxed_in": "r²SCAN+rVV10", "before_relaxation": {"source": "a measured one from the Crystallography Open Database", "space_group": "P-1", "cell": {"a": 5.863, "b": 8.148, "c": 11.757, "alpha": 81.91, "beta": 79.33, "gamma": 84.5}, "sites": [["C", "2i", 0.0087, 0.1372, 0.2025], ["C", "2i", 0.0218, 0.7316, 0.019], ["C", "2i", 0.0475, 0.6626, 0.1402], ["C", "2i", 0.1787, 0.1747, 0.0039], ["C", "2i", 0.1829, 0.7684, 0.8278], ["C", "2i", 0.1925, 0.111, 0.1165], ["C", "2i", 0.2616, 0.556, 0.1602], ["C", "2i", 0.278, 0.854, 0.4816], ["C", "2i", 0.2911, 0.305, 0.584], ["H", "2i", 0.0001, 0.5853, 0.3543], ["H", "2i", 0.0124, 0.0927, 0.2795], ["H", "2i", 0.1491, 0.9247, 0.4591], ["H", "2i", 0.2195, 0.4471, 0.1955], ["H", "2i", 0.2245, 0.7486, 0.5188], ["H", "2i", 0.3015, 0.1556, 0.9437], ["H", "2i", 0.3076, 0.7481, 0.7687], ["H", "2i", 0.3268, 0.0501, 0.1341], ["H", "2i", 0.3394, 0.6045, 0.2109], ["H", "2i", 0.3459, 0.9049, 0.535], ["H", "2i", 0.3637, 0.5479, 0.0869], ["N", "2i", 0.1159, 0.3514, 0.6653], ["N", "2i", 0.1224, 0.2972, 0.7808], ["N", "2i", 0.201, 0.7045, 0.9359], ["S", "2i", 0.2989, 0.3577, 0.4431], ["S", "2i", 0.4917, 0.8233, 0.3548]]}}, "values": {"formation_energy_eV_per_atom": 0.002, "energy_above_hull_meV_per_atom": 233, "cohesive_energy_eV_per_atom": 4.62, "band_gap_eV": 2.36, "gap_is_direct": false, "least_direct_gap_eV": 2.39, "density_g_per_cm3": 1.49, "volume_Å3_per_atom": 10.03, "magnetic_order": "none", "covalent_groups_of_non_metals_per_formula_unit": {"C9H11N3S2": 1}, "dimensions_of_bonding": 0, "is_polar": false, "nearest_neighbours_Å": {"H–N": 1.03, "C–H": 1.08, "C–N": 1.29, "C–S": 1.66}, "neighbours": {"C1, C4 and C6": "1 H at 1.08 to 1.09 Å and 2 C at 1.38 to 1.40 Å (C–C–C 118 to 119°)", "C2 and C3": "1 N at 1.29 to 1.34 Å and 2 C at 1.40 to 1.49 Å", "C5": "1 H at 1.09 Å, 1 N at 1.33 Å and 1 C at 1.39 Å (N–C–C 123°)", "C7": "3 H at 1.09 Å and 1 C at 1.49 Å", "C8": "3 H at 1.09 Å and 1 S at 1.79 Å", "C9": "1 N at 1.35 Å and 2 S at 1.66 and 1.75 Å", "H1": "1 N at 1.03 Å, facing 1 S at 2.40 Å (N–H···S 165°)", "H2, H3, H4, H5, H6, H7, H8, H9, H10 and H11": "1 C at 1.08 to 1.09 Å", "N1": "1 H at 1.03 Å, 1 C at 1.35 Å and 1 N at 1.35 Å (C–N–N 118°)", "N2": "1 C at 1.29 Å and 1 N at 1.35 Å (C–N–N 119°)", "N3": "2 C at 1.33 and 1.34 Å (118° apart)", "S1": "1 C at 1.66 Å", "S2": "2 C at 1.75 and 1.79 Å (101° apart)"}, "lowest_mixture_of_other_formulas": [{"formula": "(NH4)2S", "space_group": "Fm-3m", "share_of_atoms": 0.513, "formation_energy_eV_per_atom": -0.377, "structure_is_from": "OQMD"}, {"formula": "C", "share_of_atoms": 0.353}, {"formula": "(NH4)2S5", "space_group": "P2_1/c", "share_of_atoms": 0.1, "formation_energy_eV_per_atom": -0.3, "structure_is_from": "the Materials Project"}, {"formula": "C3H6N6", "space_group": "P2_1/c", "share_of_atoms": 0.033, "formation_energy_eV_per_atom": -0.23}], "energy_above_that_mixture_meV_per_atom": 233}, "measured": ["Measured at an unlisted temperature: a = 5.863 Å, b = 8.148 Å, c = 11.757 Å, α = 81.91°, β = 79.33° and γ = 84.50° (Basha et al., Dalton transactions, 2012; COD 7019106). The relaxed volume is 8.0% smaller. In the measured cell, the relaxed fractional coordinates put the farthest atom 0.82 Å from its measured place."], "notes_on_the_results": {"notes": ["The crystal's relaxation moved far from the starting structure.", "Its volume ends 8% smaller and its cell's b ends 11% shorter than in the measured structure from which it began. The calculation leaves out thermal and zero-point expansion.", "The strongest bonds, judged by their lengths, form separate C₉H₁₁N₃S₂ groups, and the shortest contact between those is H–H at 2.27 Å. Between atoms other than H it is N–S at 3.40 Å.", "Started from a learned potential's guess instead, DFT ends with 44 of the 50 atoms over 0.15 Å from the places that are given, by up to 1.07 Å for H, in a cell that is strained by up to 17%. That is 12 meV higher for all 50 atoms together, though on another k-mesh.", "No moments survive from a start with parallel spins.", "The band gap is indirect, from a point near k = (0.29, −0.34, 0.14) to the zone-boundary point k = (0.5, 0, 0). The least direct gap lies at the zone-boundary point k = (0.5, 0, 0). Here k is in the reciprocal axes of the conventional cell."]}, "run_times": {"relaxation_and_ground_state": ["The learned potential PET-MAD, first guess at the structure, which DFT may not use (50 atoms): 39 s on 4 vCPUs (AMD EPYC).", "r²SCAN+rVV10 single point, 2 runs (50 atoms, 20 k-points, spin-polarised): 13 to 18 s each on 16 vCPUs (AMD EPYC).", "r²SCAN+rVV10 relaxation, 7 runs (50 atoms): from 8 s (18 k-points, 2 steps) to 36 s (20 k-points, 18 steps) on 16 vCPUs (AMD EPYC), summing to 2.5 min.", "r²SCAN+rVV10 single point with band energies, 3 runs (50 atoms, 24 k-points): from 11 s (bands at 30 k-points) to 21 s (bands at 110 k-points) on 16 vCPUs (AMD EPYC), summing to 44 s.", "Together these used 63 vCPU-minutes."]}}